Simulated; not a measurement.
{"series": "Ir(C2H4)2(acac)* → Ir(C2H4)(acac)* + C2H4* (acac is acetylacetonate, C5H7O2) on Ir(211)", "what_changes": "the layer that covers the face", "about": "These values are gathered from the members' own records, and the series may have further members that aren't given here. A pair of members is compared in the methods that have both. The methods disagree on it if two put it in opposite orders, each by more than any stated margin, and it's otherwise too close to tell if one is within that margin. Signs are counted likewise. A percentage is null where the mean size is within the margin. Agreement between methods doesn't show that they're right.", "quantities": [{"quantity": "the top above the free molecule, in eV", "methods_and_checks": ["Plane-wave PAW DFT. rev-vdW-DF2 made the structures and vibrations, from starts that learned potentials proposed, and r²SCAN+rVV10, optB88-vdW and RPBE are single points on those structures. optB88-vdW is close kin to rev-vdW-DF2, so their agreement shows little. RPBE has no dispersion, so it binds large fragments too weakly, to the slab and to each other. A star marks what is adsorbed. Energies are electronic, with no zero-point energy unless they say so. PET-MAD ran with D3 dispersion. A covered cell keeps its whole layer, and no barrier to getting through that is counted. Against 15 barriers of small molecules on Ru, Rh, Ir and NiAl, derived from measurements (three are those of functionals that match molecular beams, one of them RPBE), the mean absolute error was 0.41 eV (46% of the mean size) in rev-vdW-DF2, 0.50 (55%) in r²SCAN+rVV10, 0.35 (39%) in optB88-vdW and 0.16 (18%) in RPBE. On average rev-vdW-DF2 put the 7 from the gas 0.56 eV (77%) too low, the 5 splittings on the surface 0.29 eV (31%) too low and the 3 recombinations 0.28 eV (22%) too high. In rev-vdW-DF2, 29 differences between them of over 0.2 eV (0.87 on average) were 58% off, and 86% had the right sign. So rev-vdW-DF2 missed our pass mark (0.2 eV and 25%, with differences under 50% off and 85% right in sign). RPBE met it. Trends between faces are barely tested. No measured case had a halogen, a precursor or a large ligand, or was on Mo or a silicide. That check is of clean faces. Among spectators only two values were checked, water's binding among O on Ru and CO's barrier to burning among O on Rh (with 0.44 of a layer, against the measured 0.5), and the mean absolute error was 0.18 eV (20% of the mean size) in rev-vdW-DF2, 0.33 (37%) in r²SCAN+rVV10, 0.18 (21%) in optB88-vdW and 0.27 (30%) in RPBE. These are too few for a pass."], "members": [{"member": "none", "note": "The reactants are still whole on both sides of this saddle, so it only changes how they're bound.", "rev-vdW-DF2": -2.98, "r²SCAN+rVV10": -3.59, "optB88-vdW": -2.95, "RPBE": -0.5}, {"member": "acac*, 3 in the cell, or 1.6 a nm² (acac is acetylacetonate, C5H7O2)", "note": "The reactants are still whole on both sides of this saddle, so it only changes how they're bound. Its own record lists doubts. ", "r²SCAN+rVV10": -2.04, "optB88-vdW": -1.97, "RPBE": 0.78}, {"member": "B*, 4 in the cell, or 2.2 a nm²", "note": "The reactants are still whole on both sides of this saddle, so it only changes how they're bound. Its own record lists doubts.", "rev-vdW-DF2": -2.9, "r²SCAN+rVV10": -3.41, "optB88-vdW": -2.88, "RPBE": -0.33}, {"member": "Si*, 4 in the cell, or 2.2 a nm²", "note": "On the lowest proposed path DFT couldn't converge this step's saddle, so the barrier is only an estimate, which may be too high or too low. Its own record lists doubts.", "rev-vdW-DF2": -3.03, "r²SCAN+rVV10": -3.66, "optB88-vdW": -2.97, "RPBE": -0.19}, {"member": "Al*, 8 in the cell, or 4.4 a nm²", "note": "Its own record lists doubts.", "rev-vdW-DF2": -2.95, "r²SCAN+rVV10": -3.56, "optB88-vdW": -2.98}, {"member": "H*, 10 in the cell, or 5.5 a nm²", "note": "The reactants are still whole on both sides of this saddle, so it only changes how they're bound. Its own record lists doubts.", "rev-vdW-DF2": -1.86, "r²SCAN+rVV10": -2.47, "optB88-vdW": -1.8, "RPBE": 0.81}, {"member": "CH3*, 12 in the cell, or 6.6 a nm²", "note": "Its own record lists doubts.", "rev-vdW-DF2": 0.34, "r²SCAN+rVV10": -0.04, "optB88-vdW": 0.1, "RPBE": 3.58}, {"member": "CO*, 14 in the cell, or 7.7 a nm²", "note": "Its own record lists doubts.", "r²SCAN+rVV10": -0.33, "optB88-vdW": 0.18, "RPBE": 4.6}, {"member": "NH*, 14 in the cell, or 7.7 a nm²", "note": "Its own record lists doubts.", "rev-vdW-DF2": -0.75, "r²SCAN+rVV10": -0.99, "optB88-vdW": -1.03, "RPBE": 1.16}, {"member": "O*, 14 in the cell, or 7.7 a nm²", "note": "The reactants are still whole on both sides of this saddle, so it only changes how they're bound. Its own record lists doubts.", "rev-vdW-DF2": -1.29, "r²SCAN+rVV10": -1.85, "optB88-vdW": -1.51, "RPBE": 1.25}]}]}